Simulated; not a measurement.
{"formula": "RuP4", "space_group": "P-1", "property": "formation and cohesive energy", "units": {"formation energy": "eV per atom", "cohesive energy": "eV per atom"}, "notes": ["The measured volume is a single paper's, mostly at room temperature, and other papers' can differ from it by 1 or 2%.", "These energies are for 0 K, without zero-point motion, and without spin–orbit coupling unless their method names it.", "The starting structure is a measured one from the Crystallography Open Database, with 15 atoms in the primitive cell.", "A method without structure_from relaxed the crystal itself. Its time sums all of its runs on this crystal, with any search of magnetic orders. A method with structure_from starts from that ground state, whose runs its time leaves out, and so does one with relaxed_again_from, which then relaxes the crystal by its own method. Runs on elements and free atoms, which many crystals share, are mostly left out too. Machines differ, so like runs' times can differ severalfold. K-points are counted before symmetry."], "calculated": {"the local density approximation": [{"method": "LDA", "program": "our DFT code", "notes": ["Its PAW files were made for PBE, and in tests two programs' LDA formation energies typically differed by 0.01 eV per atom, and by 0.02 in oxides."], "values": {"formation energy": -0.545}, "volume_above_measured_percent": -2.3, "vCPU_hours": 0.17, "longest_run": "Our DFT code, LDA single point (15 atoms, 200 k-points): 13 s on 16 vCPUs (Intel Xeon)"}], "GGAs": [{"method": "AM05", "program": "VASP 6.6.1", "values": {"formation energy": -0.523}, "volume_above_measured_percent": -1.3}, {"method": "BLYP", "program": "our DFT code", "values": {"formation energy": -0.357}, "volume_above_measured_percent": 8.3, "vCPU_hours": 0.18, "longest_run": "Our DFT code, BLYP single point (15 atoms, 45 k-points, spin-polarised): 15 s on 4 vCPUs (AMD EPYC)"}, {"method": "PBE", "program": "VASP 6.6.1", "values": {"formation energy": -0.475}, "volume_above_measured_percent": 2.2}, {"method": "PBE", "program": "our DFT code", "values": {"formation energy": -0.477}, "volume_above_measured_percent": 2.2, "vCPU_hours": 0.15, "longest_run": "Our DFT code, PBE single point with band energies (15 atoms, 45 k-points, bands at 76 k-points): 15 s on 4 vCPUs (AMD EPYC)"}, {"method": "PBEsol", "program": "our DFT code", "values": {"formation energy": -0.53}, "volume_above_measured_percent": -0.8, "vCPU_hours": 0.16, "longest_run": "Our DFT code, PBEsol single point (15 atoms, 200 k-points): 11 s on 16 vCPUs (Intel Xeon)"}, {"method": "PBEsol", "program": "VASP 6.6.1", "values": {"formation energy": -0.527}, "volume_above_measured_percent": -0.8}, {"method": "revPBE", "program": "our DFT code", "values": {"formation energy": -0.432}, "volume_above_measured_percent": 3.4, "vCPU_hours": 0.15, "longest_run": "Our DFT code, revPBE single point with band energies (15 atoms, 45 k-points, bands at 171 k-points): 12 s on 16 vCPUs (Intel Xeon)"}, {"method": "RPBE", "program": "our DFT code", "values": {"formation energy": -0.416}, "volume_above_measured_percent": 3.8, "vCPU_hours": 0.15, "longest_run": "Our DFT code, RPBE single point with band energies (15 atoms, 45 k-points, bands at 69 k-points): 13 s on 4 vCPUs (AMD EPYC)"}], "GGAs with dispersion forces": [{"method": "BEEF-vdW", "program": "VASP 6.6.1", "values": {"formation energy": -0.426}, "volume_above_measured_percent": 2.8}, {"method": "optB86b-vdW", "program": "VASP 6.6.1", "values": {"formation energy": -0.472}, "volume_above_measured_percent": 1.4}, {"method": "optB88-vdW", "program": "VASP 6.6.1", "values": {"formation energy": -0.447}, "volume_above_measured_percent": 3.4}, {"method": "PBE+D3", "program": "our DFT code", "values": {"formation energy": -0.534}, "volume_above_measured_percent": -1.1, "vCPU_hours": 0.17, "longest_run": "Our DFT code, PBE+D3 single point with band energies (15 atoms, 45 k-points, bands at 84 k-points): 15 s on 4 vCPUs (AMD EPYC)"}, {"method": "rev-vdW-DF2", "program": "VASP 6.6.1", "values": {"formation energy": -0.473}, "volume_above_measured_percent": 1.6}, {"method": "revPBE+D3", "program": "our DFT code", "values": {"formation energy": -0.555}, "volume_above_measured_percent": -3.1, "vCPU_hours": 0.13, "longest_run": "Our DFT code, revPBE+D3 single point (15 atoms, 45 k-points, spin-polarised): 16 s on 4 vCPUs (AMD EPYC)"}, {"method": "rVV10", "program": "VASP 6.6.1", "values": {"formation energy": -0.416}, "volume_above_measured_percent": 5.4}, {"method": "vdW-DF-cx", "program": "VASP 6.6.1", "values": {"formation energy": -0.488}, "volume_above_measured_percent": 0.3}, {"method": "vdW-DF2", "program": "VASP 6.6.1", "values": {"formation energy": -0.329}, "volume_above_measured_percent": 11.7}, {"method": "vdW-DF3-opt2", "program": "VASP 6.6.1", "values": {"formation energy": -0.478}, "volume_above_measured_percent": 1.3}], "meta-GGAs": [{"method": "LAK", "program": "VASP 6.6.1", "values": {"formation energy": -0.479}, "volume_above_measured_percent": 4.1}, {"method": "MS2", "program": "VASP 6.6.1", "values": {"formation energy": -0.486}, "volume_above_measured_percent": 0.4}, {"method": "OFR2", "program": "VASP 6.6.1", "notes": ["In our tests this functional took one or more elements, which it isn't run on, to energies that seem too low by over 0.1 eV per atom. A compound could do the same."], "values": {"formation energy": -0.488}, "volume_above_measured_percent": 0.7}, {"method": "revTPSS", "program": "VASP 6.6.1", "notes": ["In our tests this functional took one or more elements, which it isn't run on, to energies that seem too low by over 0.1 eV per atom. A compound could do the same."], "values": {"formation energy": -0.429}, "volume_above_measured_percent": -0.1}, {"method": "r²SCAN", "program": "our DFT code", "values": {"formation energy": -0.53, "cohesive energy": 4.5}, "volume_above_measured_percent": 1.1, "vCPU_hours": 0.2, "longest_run": "Our DFT code, r²SCAN single point (15 atoms, 45 k-points, spin-polarised): 9 s on 16 vCPUs (Intel Xeon)"}, {"method": "r²SCAN", "program": "VASP 6.6.1", "values": {"formation energy": -0.525, "cohesive energy": 4.5}, "volume_above_measured_percent": 1.0}, {"method": "r²SCAN", "program": "ABINIT 10.8.3", "values": {"formation energy": -0.522}, "volume_above_measured_percent": 1.4}, {"method": "r²SCAN+D3", "program": "our DFT code", "values": {"formation energy": -0.561}, "volume_above_measured_percent": -0.4, "vCPU_hours": 0.27, "longest_run": "Our DFT code, r²SCAN+D3 single point with band energies (15 atoms, 45 k-points, bands at 45 k-points): 19 s on 16 vCPUs (Intel Xeon)"}, {"method": "r²SCAN+D4", "program": "our DFT code", "values": {"formation energy": -0.557}, "volume_above_measured_percent": 0.1, "vCPU_hours": 0.21, "longest_run": "Our DFT code, r²SCAN+D4 single point with band energies (15 atoms, 45 k-points, bands at 98 k-points): 11 s on 16 vCPUs (Intel Xeon)"}, {"method": "r²SCAN+rVV10", "program": "our DFT code", "values": {"formation energy": -0.538, "cohesive energy": 4.71}, "volume_above_measured_percent": 0.5, "vCPU_hours": 0.25, "longest_run": "Our DFT code, r²SCAN+rVV10 single point (15 atoms, 45 k-points, spin-polarised): 13 s on 16 vCPUs (Intel Xeon)"}, {"method": "r²SCAN-L", "program": "VASP 6.6.1", "notes": ["In our tests this functional took one or more elements, which it isn't run on, to energies that seem too low by over 0.1 eV per atom. A compound could do the same."], "values": {"formation energy": -0.462}, "volume_above_measured_percent": 2.2}, {"method": "SCAN", "program": "VASP 6.6.1", "values": {"formation energy": -0.529}, "volume_above_measured_percent": 0.0}], "hybrid functionals": [{"method": "B3LYP", "program": "our DFT code", "values": {"formation energy": -0.507}, "volume_above_measured_percent": 4.7, "vCPU_hours": 1.3, "longest_run": "Our DFT code, B3LYP single point with band energies (15 atoms, 72 k-points, bands at 9 k-points): 2.6 min on 16 vCPUs (Intel Xeon)"}, {"method": "HSE06", "program": "our DFT code", "values": {"formation energy": -0.624}, "volume_above_measured_percent": -0.5, "vCPU_hours": 0.51, "longest_run": "Our DFT code, HSE06 single point with band energies (15 atoms, 72 k-points, bands at 9 k-points): 40 s on 16 vCPUs (Intel Xeon)"}, {"method": "HSE06", "program": "VASP 6.6.1", "values": {"formation energy": -0.619}, "volume_above_measured_percent": -0.5}, {"method": "HSE06+D3", "program": "our DFT code", "values": {"formation energy": -0.682}, "volume_above_measured_percent": -3.7, "vCPU_hours": 0.74, "longest_run": "Our DFT code, HSE06 single point with band energies (15 atoms, 72 k-points, bands at 9 k-points): 65 s on 16 vCPUs (Intel Xeon)"}, {"method": "HSEsol", "program": "our DFT code", "values": {"formation energy": -0.658}, "volume_above_measured_percent": -2.2, "vCPU_hours": 2.6, "longest_run": "Our DFT code, HSEsol relaxation (15 atoms, 36 k-points, 6 steps): 4.7 min on 16 vCPUs (Intel Xeon)"}, {"method": "PBE0", "program": "our DFT code", "values": {"formation energy": -0.637}, "volume_above_measured_percent": -0.5, "vCPU_hours": 1.0, "longest_run": "Our DFT code, PBE0 single point with band energies (15 atoms, 72 k-points, bands at 9 k-points): 2.5 min on 16 vCPUs (Intel Xeon)"}, {"method": "r²SCAN0", "program": "our DFT code", "values": {"formation energy": -0.67}, "volume_above_measured_percent": -0.9, "vCPU_hours": 0.93, "longest_run": "Our DFT code, r²SCAN0 relaxation (15 atoms, 36 k-points, 6 steps): 88 s on 16 vCPUs (Intel Xeon)"}, {"method": "r²SCANh", "program": "our DFT code", "values": {"formation energy": -0.584}, "volume_above_measured_percent": 0.2, "vCPU_hours": 0.74, "longest_run": "Our DFT code, r²SCANh single point with band energies (15 atoms, 72 k-points, bands at 9 k-points): 62 s on 16 vCPUs (Intel Xeon)"}]}, "notes_on_the_results": {"notes_on_several_methods": [{"methods": "all", "note": "Its formation energy is from hcp Ru (space group P6_3/mmc) and black P (space group Cmce; measured enthalpies usually start from red P or else from white P, which lies higher)."}]}}